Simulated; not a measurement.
{"formula": "LiTlS", "space_group": "P4/nmm", "property": "relaxed structure and formation energy", "method": {"name": "r²SCAN+rVV10", "program": "our DFT code", "known_error": "On layered crystals in our tests, it missed measured formation enthalpies by 0.08 eV per atom and volumes by 1.9% on average. Its competing phases and elements may have used any of our builds. Put on one zero, their energies agreed within 0.13 meV per atom in nine of ten, but about one magnetic run in fifty ended in another state."}, "notes": ["A learned potential took the relaxation's first steps, and DFT finished it. No distortion of lower symmetry was looked for, except any that an order of spins or orbitals brings, so the crystal may be unstable against one.", "The values with spin–orbit coupling rest on a further run, with no atom moved. All the others leave it out. In our tests on six compounds, our DFT code and VASP differed by 0.01 eV per atom on average in the coupling's effect on the formation energy.", "The hull is built from a list of measured and predicted phases of these elements, in the same method. Most of those were relaxed by a learned potential and then loosely by DFT, which in a few left the potential's cell as it was.", "Without spin–orbit coupling, which lowers free atoms of Tl, Pb, Bi and Po, the cohesive energy is too high.", "The formation energy is relative to bcc Li, hcp Tl and orthorhombic S₈.", "Our list of phases has no other structure of this formula, so none was compared.", "The gap in r²SCAN+rVV10 is typically 20 to 30% too narrow, by our tests.", "With spin–orbit coupling a gap in r²SCAN+rVV10 is usually too narrow, so it needn't be nearer the real one than the gap without."], "values": {"formation_energy_eV_per_atom": -0.93, "energy_above_hull_meV_per_atom": 34, "cohesive_energy_eV_per_atom": 3.28, "band_gap_eV": 1.21, "gap_is_direct": false, "least_direct_gap_eV": 1.64, "density_g_per_cm3": 6.3, "volume_Å3_per_atom": 21.38, "magnetic_order": "none", "formation_energy_with_spin_orbit_eV_per_atom": -0.886, "band_gap_with_spin_orbit_eV": 1.06, "least_direct_gap_with_spin_orbit_eV": 1.55, "dimensions_of_bonding": 2, "is_polar": false, "nearest_neighbours_Å": {"Li–S": 2.43, "Tl–S": 3.12}, "neighbours": {"Li": "4 S at 2.43 Å, 4 Li at 2.77 Å and 4 Tl at 3.47 Å [LiS₄ tetrahedron]", "Tl": "4 S at 3.12 Å and 4 Li at 3.47 Å", "S": "4 Li at 2.43 Å and 4 Tl at 3.12 Å"}, "shortest_distances_of_other_pairs_Å": {"Tl–Tl": 3.82}, "lowest_mixture_of_other_formulas": [{"formula": "Li2S", "space_group": "Fm-3m", "share_of_atoms": 0.5, "formation_energy_eV_per_atom": -1.511, "structure_is_from": "the Materials Project"}, {"formula": "Tl2S", "space_group": "P3", "share_of_atoms": 0.5, "formation_energy_eV_per_atom": -0.418, "structure_is_from": "the Materials Project"}], "energy_above_that_mixture_meV_per_atom": 34}, "structure": {"origin_choice": 2, "cell": {"a": 3.919, "c": 8.35}, "sites": [["Li", "2a", 0.75, 0.25, 0], ["Tl", "2c", 0.25, 0.25, 0.3427], ["S", "2c", 0.25, 0.25, 0.8288]], "relaxed_in": "r²SCAN+rVV10", "before_relaxation": {"source": "a calculated one, made by putting other elements into a structure from the Materials Project or the Crystallography Open Database and relaxing it with the learned potential PET-OMat", "space_group": "P4/nmm", "origin_choice": 2, "cell": {"a": 3.981, "c": 8.549}, "sites": [["Li", "2a", 0.75, 0.25, 0], ["Tl", "2c", 0.25, 0.25, 0.334], ["S", "2c", 0.25, 0.25, 0.8328]]}}, "notes_on_the_results": {"notes": ["Through its 4 S, Li shares edges with 4 Li and 4 Tl, and corners with 4 Li (Li–S–Li 108°) and 8 Tl. Through its 4 S, Tl shares edges with 4 Li and 4 Tl, and corners with 8 Li and 4 Tl (Tl–S–Tl 125°).", "The strongest bonds, judged by their lengths, form layers, and the shortest contact between those is Tl–Tl at 3.82 Å.", "The relaxed crystal is itself among the listed phases, one from Alexandria.", "No moments survive from a start with parallel spins.", "The band gap is indirect, from Γ to a point near k = (0.37, 0.37, 0.5). The least direct gap lies at a point near k = (0, 0, 0.39). Here k is in the reciprocal axes of the conventional cell."]}, "run_times": {"relaxation_and_ground_state": ["The learned potential PET-MAD, first guess at the structure, which DFT may not use (6 atoms): 12 s on 4 vCPUs (AMD EPYC).", "Our DFT code, r²SCAN+rVV10 single point, 2 runs (6 atoms): 5 s (75 k-points) and 7 s (64 k-points, spin-polarised) on 4 vCPUs (Intel Xeon).", "Our DFT code, r²SCAN+rVV10 relaxation, 2 runs (6 atoms): 12 s (64 k-points, 8 steps) and 13 s (294 k-points, 5 steps) on 4 vCPUs (Intel Xeon).", "Our DFT code, r²SCAN+rVV10 single point with band energies, 3 runs (6 atoms, 64 k-points): from 7 s (bands at 38 k-points) to 8 s (bands at 64 k-points) on 4 vCPUs (Intel Xeon), summing to 22 s.", "Our DFT code, r²SCAN+rVV10+SOC single point with band energies (6 atoms, 75 k-points, bands at 13 k-points): 10 s on 4 vCPUs (Intel Xeon).", "Our DFT code, r²SCAN+rVV10+SOC single point with band energies (6 atoms, 75 k-points, with a search for the band edges over many further k-points): 8 s on 16 vCPUs (Intel Xeon).", "Together these used 7.5 vCPU-minutes."]}}